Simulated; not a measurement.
{"formula": "FrLiCdPo2", "space_group": "I-4m2", "property": "electric field gradients and quadrupole couplings", "method": {"name": "r²SCAN+rVV10", "program": "dft", "known_error": "In our tests on 74 crystals, 83 quadrupole couplings of various elements lay typically 10% from the measured ones, and within 25% four times in five, though small ones can be far off."}, "notes": ["The gradients are for atoms at rest. Vzz is the tensor's principal value of largest size. A coupling is the size of eQVzz/h, for the isotope's tabulated quadrupole moment Q (Stone, IAEA, INDC(NDS)-0833, 2021).", "Spin–orbit coupling is left out, which can move the gradients at and beside Po. In our tests it moved some heavy elements' by next to nothing, and Bi's in Bi₂Se₃ by over half.", "We haven't compared a gradient at Fr and Po with measurement, so the known error doesn't cover it.", "The remaining notes are on the crystal's structure and ground state.", "Nearly all the compounds of Fr and Po from which the hull is built are copies of like elements' compounds, so a missing competing phase is likelier than usual.", "The ground state's two gaps alone don't show whether spin–orbit coupling has inverted the bands.", "Without spin–orbit coupling, the gap in r²SCAN+rVV10 of a compound of Pb, Bi or Po can be far wider than the real one, as it is in PbTe and Bi₂Te₃.", "With spin–orbit coupling a gap in r²SCAN+rVV10 is usually too narrow, unless the bands are inverted, so it needn't be nearer the real one than the gap without."], "structure": {"cell": {"a": 4.752, "c": 16.031}, "sites": [["Fr", "2a", 0, 0, 0], ["Li", "2c", 0, 0.5, 0.25], ["Cd", "2d", 0, 0.5, 0.75], ["Po", "4e", 0, 0, 0.3584]], "relaxed_in": "r²SCAN+rVV10", "starting_structure": "a guess, made by putting other elements into another crystal's structure, with its cell estimated from like compounds, by learned potentials and a fit to DFT's volumes"}, "values": {"sites": {"Fr": {"Vzz_1e21_V_per_m2": -3.97, "asymmetry": 0.0}, "Li": {"Vzz_1e21_V_per_m2": -0.023, "asymmetry": 0.0, "Vzz_axis": "along c", "isotope": "7Li", "quadrupole_coupling_size_MHz": 0.023, "highest_NQR_line_MHz": 0.011}, "Cd": {"Vzz_1e21_V_per_m2": 1.19, "asymmetry": 0.0}, "Po": {"Vzz_1e21_V_per_m2": -50.0, "asymmetry": 0.64}}}, "ground_state": {"method": "r²SCAN+rVV10", "program": "dft", "energy_above_hull_meV_per_atom": 0, "magnetic_order": "none"}, "run_times": {"this_property": ["r²SCAN+rVV10 single point with electric field gradients (5 atoms, 243 k-points): 23 s on 4 vCPUs (Intel Xeon)."]}}